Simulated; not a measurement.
{"formula": "BaH2P2O6·2H2O", "space_group": "C222_1", "property": "refractive index and optical absorption", "method": {"name": "r²SCAN by independent particles, moved to HSE06's gap, without excitons, local fields, phonons or spin–orbit coupling", "program": "dft", "known_error": "In our tests on 54 crystals with direct gaps over 1.2 eV, it missed the refractive index measured below the gap by 3% on average, while Abbe numbers were about a quarter too high, and absorption near the edge was often only half the measured."}, "notes": ["The onsets share the error of HSE06's gap. In our tests on 19 crystals other than halides to which it gave over 6 eV, HSE06 missed the measured gap, mostly an edge of absorption, by 0.65 eV on average, and was usually too narrow.", "Coordinates of k are in the reciprocal axes of the conventional cell.", "The remaining notes are on the crystal's structure and ground state.", "The gap in r²SCAN is typically 20 to 30% too narrow, by our tests."], "structure": {"cell": {"a": 6.174, "b": 9.141, "c": 12.957}, "sites": [["Ba", "4a", 0.0887, 0, 0], ["H", "8c", 0.0417, 0.3465, 0.9343], ["H", "8c", 0.0735, 0.3576, 0.0507], ["H", "8c", 0.2477, 0.2583, 0.755], ["P", "8c", 0.1764, 0.476, 0.2429], ["O", "8c", 0.0184, 0.3104, 0.5014], ["O", "8c", 0.2315, 0.4787, 0.1292], ["O", "8c", 0.2446, 0.1033, 0.1921], ["O", "8c", 0.2389, 0.1655, 0.7993]], "relaxed_in": "r²SCAN", "starting_structure": "a calculated one from the Open Quantum Materials Database"}, "values": {"refractive_index_at_long_wavelengths": 1.62, "electronic_permittivity": 2.62, "refractive_index_at_589_nm": 1.63, "refractive_index_at_589_nm_by_polarisation": {"along a": 1.61, "along b": 1.63, "along c": 1.65}, "birefringence_at_long_wavelengths": 0.035, "birefringence_at_589_nm": 0.034, "abbe_number": 65, "onset_of_direct_absorption_at_1_per_μm_eV": 7.4, "onset_above_band_gap_eV": 0.37, "onset_of_direct_absorption_at_10_per_μm_eV": 7.53, "direct_absorption_at_589_nm_per_μm": 0, "efficiency_of_an_ideal_solar_cell_0.5_μm_thick_by_direct_absorption_percent": 0.0}, "ground_state": {"method": "r²SCAN", "program": "dft", "energy_above_hull_meV_per_atom": 49, "magnetic_order": "none"}, "notes_on_the_results": {"notes": ["Every transition is moved up by 0.98 eV, which makes the least direct gap 7.38 eV, as in HSE06. The band gap in HSE06 is 7.03 eV, and without phonons nothing is absorbed between the two.", "The transition across r²SCAN's least direct gap, at the zone-boundary point k = (0.5, 0.5, 0), is weak: its Kane energy 2|p|²/m is 0.45 eV, as a mean over polarisations (0.14 along a, 1.2 along b and 0.00 along c). That is summed over the 2 transitions within about 0.03 eV of the lowest. The first transition at that point whose mean Kane energy is 1 eV or more lies 0.59 eV higher.", "Some polarisation reaches 1 per μm at 7.39 eV, and at 7.54 eV all of them do, a spread of 0.16 eV. By axis, it is first reached at 7.39 eV along a, 7.39 eV along b and 7.54 eV along c.", "Up to 14 eV, the mean ε₂, smoothed by 0.1 eV, has peaks of 3.0 at 9.3 eV, 2.5 at 10.5 eV, 2.9 at 11.4 eV and 2.6 at 12.4 eV."]}, "run_times": {"this_property": ["HSE06 single point with band energies (34 atoms, 18 k-points, bands at 7 k-points): 42 s on 16 vCPUs (Intel Xeon).", "r²SCAN single point with independent-particle optics (34 atoms, 75 k-points, 176 bands, k·p interpolation between the k-points): 44 s on 16 vCPUs (Intel Xeon).", "r²SCAN single point with independent-particle optics (34 atoms, 75 k-points, 1 k-point for the optics, 72 empty bands): 19 s on 16 vCPUs (Intel Xeon).", "Together these used 28 vCPU-minutes."]}}